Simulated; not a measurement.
{"material": "amorphous W₇₅Al₁₈Ta₇", "family": "amorphous metals", "design": {"base": "W", "second": "Ta", "second_percent": 7, "third": "Al", "third_percent": 18, "fourth": null, "fourth_percent": 0}, "nominal_atomic_percent": {"Al": 18.0, "Ta": 7.0, "W": 75.0}, "method": "One cell of this glass, which learned potentials quenched from the melt and DFT then relaxed. One cell's values scatter about the glass's. So fast a quench leaves more disorder than a real glass has, and the composition may really crystallise or unmix. VASP then calculated the cells in r²SCAN at one k-point, without spin. A cell counts as relaxed if no force is over 0.15 eV/Å. For the moduli, our DFT code relaxed the atoms of this cell further, to a tolerance of 0.01 eV/Å, in r²SCAN at one k-point, at VASP's volume and with spin treated as in VASP. No atom moved by more than 0.08 Å. Our DFT code then relaxed the atoms again under each of six strains, at ±1%. A cell gives no moduli if an atom then moves by over 0.15 Å. One k-point is coarse for a metal, so a finer mesh could move the moduli either way. The moduli are Voigt's averages, an upper bound. Neighbours are counted within the mean of their solid-angle shells, and their means are over the atoms. The mean bond length averages each kind of bond's median. The formation energy is from the elements' crystals and molecules, whose runs had their own cutoff and k-meshes, with no correction.", "check_against_measurements": {"summary": "Against measurements on amorphous metals, this method's mean error, and its root-mean-square error in a change, were: density 3% high and 9% (31 cases); Young's modulus 9% low and 17% (58 cases, and 2 with no value). Over amorphous materials of all sorts, they were 1% high and 2% for 50 bond lengths, and 1% high and 13% for 53 coordination numbers. No formation energy or thermal conductivity was compared. Magnetisations were compared almost only for alloys rich in Fe, Co and Ni. The spins start parallel, so a dilute alloy can keep a moment here and really be no ferromagnet, as Co₄₅Y₅₅ did, with 0.12 T. Moduli for which DFT relaxed the atoms under strain, as here, weren't compared with measurements. In those that were, a learned potential proposed how the atoms shift, which relaxes them less fully, and so gives stiffer values. So this record's method is probably further below measured moduli, on average, than that comparison shows.", "properties": {"density": {"bar": "missed, with an error in a change of 9%, against a bar of 5.5% and 80% for predicting no change", "least_change_taken_as_resolved": "10%"}, "Young's modulus": {"bar": "unchecked", "least_change_taken_as_resolved": "22%"}}}, "known_limit": "The mean bond length averages each kind of bond's median length, by their numbers. So it isn't a true mean, and can't show a tail of long bonds.", "atoms_in_the_cell": {"Al": 17, "Ta": 7, "W": 73}, "density_g_per_cm3": 15.886, "youngs_modulus_gpa": 184.259, "mean_coordination": 12.557, "mean_bond_length_angstrom": 2.865, "formation_energy_ev_per_atom": 0.284, "bulk_modulus_gpa": 232.543, "shear_modulus_gpa": 67.349, "failures": [], "structure_from_the_learned_potential": {"cubic_cell_side_angstrom": 11.652, "positions_angstrom": {"Al": [[3.171, 9.88, 10.121], [5.023, 1.123, 8.844], [7.507, 4.361, 10.169], [11.005, 3.185, 7.334], [3.694, 3.119, 10.361], [11.161, 10.853, 7.145], [3.436, 0.229, 2.57], [1.164, 6.222, 1.836], [6.942, 11.226, 7.618], [5.389, 8.279, 10.198], [9.291, 5.166, 0.453], [3.011, 8.547, 5.56], [3.744, 7.545, 8.365], [0.315, 5.553, 8.788], [9.31, 6.306, 8.93], [7.712, 1.641, 9.201], [2.985, 5.051, 8.565]], "Ta": [[6.026, 7.908, 5.641], [9.191, 3.858, 5.339], [10.532, 1.271, 9.2], [8.635, 10.386, 2.263], [1.698, 9.574, 3.096], [3.563, 7.419, 2.99], [4.245, 9.497, 1.018]], "W": [[6.127, 10.92, 10.223], [0.875, 0.778, 2.857], [1.316, 6.601, 4.485], [1.913, 11.277, 0.531], [11.549, 8.66, 5.483], [1.497, 7.045, 7.085], [3.804, 4.884, 1.093], [10.388, 6.164, 3.857], [8.463, 1.243, 4.285], [10.985, 5.662, 6.353], [6.832, 4.544, 1.186], [5.236, 5.503, 3.503], [4.749, 9.822, 7.672], [4.543, 10.127, 4.167], [7.717, 6.039, 3.709], [0.293, 10.574, 9.928], [2.312, 0.746, 9.593], [5.694, 7.008, 1.048], [1.17, 3.056, 9.355], [10.368, 4.004, 9.981], [3.165, 7.216, 11.374], [7.21, 9.29, 0.171], [10.75, 8.388, 8.135], [3.377, 2.59, 7.517], [1.583, 11.084, 5.285], [7.466, 1.716, 1.914], [6.856, 3.422, 3.872], [7.657, 6.871, 10.89], [9.176, 1.01, 6.793], [6.373, 8.671, 2.944], [3.993, 0.265, 6.284], [5.999, 11.357, 1.662], [2.778, 4.571, 3.54], [5.091, 5.462, 10.492], [5.623, 3.748, 8.35], [6.462, 6.364, 8.309], [8.642, 6.834, 6.37], [7.709, 8.58, 8.745], [11.12, 10.697, 1.267], [2.556, 2.005, 4.459], [3.883, 5.875, 6.08], [8.99, 2.668, 11.608], [10.128, 1.382, 2.22], [7.108, 10.744, 4.992], [11.553, 3.885, 0.966], [4.582, 3.356, 5.33], [1.2, 7.917, 9.625], [0.237, 3.821, 3.586], [6.615, 5.002, 5.989], [9.959, 9.008, 11.177], [10.967, 8.349, 2.435], [1.617, 4.07, 6.211], [1.987, 9.84, 7.672], [4.69, 2.738, 2.257], [9.097, 10.685, 9.12], [1.251, 8.752, 0.493], [8.512, 4.005, 7.816], [11.56, 1.437, 11.598], [8.805, 8.477, 4.226], [1.167, 1.182, 7.232], [1.73, 5.041, 10.975], [11.267, 1.659, 5.069], [11.171, 6.659, 11.216], [8.606, 0.107, 11.48], [6.732, 2.102, 6.459], [10.392, 10.806, 4.34], [2.287, 2.403, 1.093], [9.216, 3.821, 2.647], [8.916, 9.647, 6.579], [8.647, 7.419, 1.641], [5.528, 1.042, 4.068], [6.158, 2.318, 11.315], [4.16, 0.674, 11.568]]}}, "structure_relaxed_by_dft": {"cubic_cell_side_angstrom": 11.655, "positions_angstrom": {"Al": [[3.225, 9.869, 10.061], [5.035, 1.069, 8.816], [7.523, 4.325, 10.219], [11.038, 3.233, 7.375], [3.747, 3.09, 10.301], [11.121, 10.911, 7.165], [3.436, 0.286, 2.499], [1.15, 6.19, 1.852], [6.878, 11.212, 7.532], [5.397, 8.238, 10.193], [9.352, 5.219, 0.695], [2.993, 8.623, 5.578], [3.599, 7.499, 8.537], [0.343, 5.523, 8.78], [9.325, 6.335, 8.918], [7.68, 1.583, 9.199], [3.009, 4.956, 8.498]], "Ta": [[6.015, 7.921, 5.569], [9.151, 3.872, 5.409], [10.483, 1.317, 9.199], [8.661, 10.425, 2.213], [1.713, 9.622, 3.071], [3.583, 7.412, 3.065], [4.276, 9.474, 0.969]], "W": [[6.133, 10.876, 10.181], [0.884, 0.836, 2.805], [1.316, 6.636, 4.493], [1.863, 11.284, 0.491], [11.609, 8.748, 5.504], [1.466, 7.053, 7.072], [3.797, 4.884, 1.114], [10.362, 6.228, 3.887], [8.436, 1.228, 4.301], [10.985, 5.695, 6.356], [6.816, 4.538, 1.209], [5.22, 5.499, 3.528], [4.887, 9.536, 7.652], [4.506, 10.168, 4.096], [7.736, 5.996, 3.636], [0.291, 10.577, 9.932], [2.336, 0.741, 9.533], [5.698, 6.992, 1.061], [1.15, 3.031, 9.493], [10.397, 4.063, 10.083], [3.181, 7.248, 11.395], [7.273, 9.281, 0.085], [10.741, 8.444, 8.091], [3.38, 2.486, 7.525], [1.556, 11.142, 5.253], [7.43, 1.715, 1.943], [6.822, 3.419, 3.923], [7.653, 6.821, 10.916], [9.177, 1.084, 6.801], [6.37, 8.74, 2.889], [3.959, 0.111, 6.326], [5.993, 11.382, 1.62], [2.776, 4.577, 3.547], [5.081, 5.447, 10.53], [5.676, 3.688, 8.375], [6.449, 6.295, 8.355], [8.624, 6.864, 6.356], [7.645, 8.587, 8.705], [11.117, 10.702, 1.222], [2.576, 2.021, 4.483], [3.901, 6.02, 6.068], [9.037, 2.711, 0.052], [10.127, 1.354, 2.197], [7.116, 10.717, 4.881], [0.051, 3.786, 1.038], [4.571, 3.406, 5.406], [1.132, 7.925, 9.67], [0.199, 3.972, 3.729], [6.592, 5.048, 6.034], [9.985, 8.991, 11.025], [10.965, 8.388, 2.422], [1.641, 4.07, 6.2], [1.925, 9.869, 7.679], [4.683, 2.776, 2.296], [9.048, 10.698, 9.114], [1.246, 8.725, 0.521], [8.528, 3.947, 7.872], [11.573, 1.43, 11.578], [8.823, 8.528, 4.218], [1.123, 1.189, 7.249], [1.81, 5.064, 10.953], [11.301, 1.696, 5.01], [11.168, 6.596, 11.194], [8.549, 0.17, 11.484], [6.75, 2.106, 6.466], [10.442, 10.852, 4.314], [2.38, 2.355, 0.885], [9.259, 3.704, 2.767], [8.919, 9.644, 6.556], [8.588, 7.528, 1.681], [5.472, 1.044, 4.102], [6.185, 2.246, 11.316], [4.189, 0.622, 11.494]]}}, "run_times": ["tight r²SCAN relaxation in our DFT code, 6 runs (97 to 103 atoms): 26 to 37 s each on 16 vCPUs (AMD EPYC).", "r²SCAN relaxations in our DFT code at a strain of each sign, 21 runs (97 to 103 atoms): 47 to 185 s each on 16 vCPUs (AMD EPYC, Intel Xeon)."]}